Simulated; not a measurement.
{"stack_from_the_bottom_up": "Cu(111) | 4 atomic planes of Mo2N(001) | Cu(111)", "subject": "The electrical resistance and the adhesion of a thin crystalline layer between two conductors, as at the floor of a via in a chip's wiring.", "series": ["Conductors on both sides of 4 atomic planes of Mo2N(001) (what changes is the conductor, and with it the match of the lattices)", "Liners between two crystals of Cu(111) (what changes is the liner, which is one sheet, a film of about 1 nm, or a few such films)"], "method": {"structure": "Plane-wave PAW r²SCAN in our DFT code, at 0 K, with a smooth cutoff centred on 510 eV and no spin–orbit coupling. The slab has 136 atoms and 55 Å², with vacuum beyond it and a dipole correction. Its crystals share one plane lattice, at which each bulk was relaxed along the normal. Each lead's outer planes keep that bulk's spacing, and the upper ones move as one block. The rest was relaxed with 14 k-points in the plane and 0.2 eV of Gaussian smearing, without spin.", "search": "The learned potentials PET-MAD-XS and PET-MAD proposed forms, in 450 relaxations and short anneals. Those varied each crystal's translation and twin, and the number of each lead's atoms at its face (by whole formula units), which come from or go to its bulk. 2 of 2 independent searches ended within 0.01 J/m² of PET-MAD's lowest. r²SCAN relaxed 7 forms, and the lowest that kept both leads' crystals whole is given. The faces, their terminations and orientation, and the repeat were chosen, and not searched. The interfaces were kept sharp, so mixing and reaction weren't tried.", "resistance": "Landauer transmission at zero bias between two semi-infinite perfect crystals, from plane-wave PAW DFT in our DFT code, in r²SCAN, PBEsol and LAK (the meta-GGA of Lebeda, Aschebrock and Kümmel), all on one structure. The junction's potential comes from a slab of 236 atoms, with about 15 Å or more of each crystal, k-points that span 38 Å or more, a Gaussian smearing of 0.1 eV and no search for lower electronic states. Each crystal's potential comes from a bulk run of its own. The plane waves fade out smoothly around 510 eV in r²SCAN, 480 eV in PBEsol and 570 eV in LAK. The conductance per area, G, is averaged over the electrons' energies at 300 K, with the atoms at rest, and is summed over 90 inequivalent k-points in r²SCAN, on a fixed mesh of 22×8. With G₁ and G₂ the perfect crystals' ballistic conductances, the specific resistance is 1/G − (1/G₁ + 1/G₂)/2, a formula that takes the arriving electrons' directions to be randomised. 1 fΩ m² is 10⁻¹⁵ Ω m².", "adhesion": "The work of adhesion parts two materials. A bare lead is left with a perfect, pure face, for which any atoms come from or go to its bulk, and a film stays on its other side. The stack has the same layers from both ends, so only its upper side was parted. Each half keeps the stack's plane lattice, and was shaken and relaxed by r²SCAN, with no search for reconstructions. The energies are single points with 32 k-points and 0.15 eV of smearing, extrapolated to none, each with a search for lower electronic states, which tries other magnetic orders in r²SCAN only. PBEsol and RPBE use r²SCAN's structures, scaled evenly to their own mean volume of the two leads."}, "checks_and_errors": {"resistance": "This method missed its lab check. On sharp joins of 27 pairs of elemental metals, the main method differed from the resistances measured in cold, mostly sputtered multilayers by a factor of 1.8 on average, with 16 too high, and several off by over threefold. A magnet counted by a quarter of the sum of its two spins' resistances. Without the 4 pairs that mix most in those samples the mean factor was 1.6. Where two pairs' measurements differ by over 75%, it ordered them rightly 83% of the time. Through a layer of h-BN it was many orders of magnitude under the one measurement, whose transferred sheet may not have been in clean contact. We found no usable measurement for a conducting liner, a residue or a compound's join. As a second code, SIESTA with TBtrans repeated 88 of our smaller junctions in PBEsol, on the same structures and by the same formula. Of those, 53 had a liner or residue, and 81 were drawn at random. It gave no result on 2 more. It hadn't finished 2 more. Our DFT code's whole resistance differed from SIESTA's by a median 1.9%, and by at most 17%.", "adhesion": "Works of adhesion missed our lab check, on 12 similar pairs, nearly all with Cu. Clean cells at 0 K differed from the measurements, most of which were made hot, by 99% of their size on average (10 too high).", "our_tests_of_these_stacks": "In 12 stacks, longer leads with refined k-points moved the resistance by under 4%, but by 9% through graphene. In eight, denser k-points moved the work by under 1%. Relaxing 4 Å more of each lead moved the work by up to 3%, and the resistance by up to 4% in six joins and by 5, 9 and 21% through three crystalline films. In 11 such stacks drawn at random, a search of twice the effort from another seed found a form over 0.01 J/m² lower once, by 0.08 J/m². The match matters more: Mo(001) | TiN(001) | Mo(001) had about three times the resistance and twice the adhesion with Mo[100] along TiN[110], atom for atom, as with their cube axes aligned, at 8:9 cells.", "limits": "The film has no vacancies or grain boundaries, and its atoms are at rest, so it lacks a real film's own resistivity, and its resistance needn't rise with its thickness. A real liner is often amorphous, off its formula or oxidised. A small repeat has no widely spaced misfit dislocations, and fixes the crystals' orientation and strain."}, "layers_in_r²SCAN": {"lower Cu": {"crystal": "fcc", "surface_cells": 10, "principal_strains_in_the_plane_percent": [0.3, -1.0], "strain_along_the_normal_percent": 0.2}, "Mo2N": {"crystal": "fcc metal with ordered N in half of its octahedral holes", "surface_cells": 3, "principal_strains_in_the_plane_percent": [2.0, -0.6], "height_from_its_lowest_atom_to_its_highest_A": 6.13, "mean_and_largest_distance_of_an_atom_from_its_crystal's_site_A": [0.12, 0.15], "least_angle_between_its_closest_rows_of_metal_atoms_and_those_of_the_crystal_below_deg": 14}, "upper Cu": {"crystal": "fcc", "surface_cells": 10, "principal_strains_in_the_plane_percent": [0.3, -1.0], "strain_along_the_normal_percent": 0.2, "least_angle_between_its_closest_rows_of_metal_atoms_and_those_of_the_crystal_below_deg": 14, "orientation": "the lower lead's, turned by 180° about the normal"}, "atoms_added_to_the_lower_and_the_upper_lead's_perfect_face": [0, 0]}, "resistance": {"by_method": {"r²SCAN": {"specific_resistance_fOhm_m2": 2.49, "conductance_per_fOhm_m2": 0.2954, "perfect_crystal's_ballistic_conductance_per_fOhm_m2": 1.11, "percent_of_channels_reflected": 73.5, "change_in_the_resistance_on_every_other_k_point_percent": -0.2}, "PBEsol": {"specific_resistance_fOhm_m2": 2.43, "conductance_per_fOhm_m2": 0.3001, "perfect_crystal's_ballistic_conductance_per_fOhm_m2": 1.11, "percent_of_channels_reflected": 73.0, "change_in_the_resistance_on_every_other_k_point_percent": 0.1}, "LAK": {"specific_resistance_fOhm_m2": 2.53, "conductance_per_fOhm_m2": 0.2918, "perfect_crystal's_ballistic_conductance_per_fOhm_m2": 1.11, "percent_of_channels_reflected": 73.8, "change_in_the_resistance_on_every_other_k_point_percent": 0.0}}, "range_across_methods_as_percent_of_their_mean": 3.9, "what_it_adds_to_a_via_of_10_by_10_nm_in_r²SCAN_ohm": 24.9}, "adhesion": {"Mo2N | upper Cu": {"work_of_adhesion_J_m2": {"r²SCAN": 2.37, "PBEsol": 2.6, "RPBE": 1.74}, "work_functions_of_the_parted_faces_in_r²SCAN_eV": {"lower half": 3.6, "upper half": 4.87}}}, "bonds_and_charges_in_r²SCAN": {"lower Cu | Mo2N": {"spacing_of_the_two_first_layers_A": 2.33, "their_ranges_of_heights_A": [0.33, 0.15], "pairs_of_the_two_materials": {"Cu-N": {"shortest_A": 2.2, "within_2.44_A": {"per_nm2": 3.6, "mean_A": 2.26}}, "Cu-Mo": {"shortest_A": 2.59, "within_3.32_A": {"per_nm2": 36.4, "mean_A": 2.87}}}, "atoms_at_the_interface": {"lower Cu": {"Cu": {"atoms": 10, "mean_bader_charge_e": -0.06}}, "Mo2N": {"Mo": {"atoms": 6, "mean_bader_charge_e": 0.84}, "N": {"atoms": 3, "mean_bader_charge_e": -1.49}}}}, "Mo2N | upper Cu": {"spacing_of_the_two_first_layers_A": 2.33, "their_ranges_of_heights_A": [0.14, 0.32], "pairs_of_the_two_materials": {"N-Cu": {"shortest_A": 2.22, "within_2.44_A": {"per_nm2": 3.6, "mean_A": 2.25}}, "Mo-Cu": {"shortest_A": 2.58, "within_3.32_A": {"per_nm2": 32.7, "mean_A": 2.82}}}, "atoms_at_the_interface": {"Mo2N": {"Mo": {"atoms": 6, "mean_bader_charge_e": 0.84}, "N": {"atoms": 3, "mean_bader_charge_e": -1.49}}, "upper Cu": {"Cu": {"atoms": 10, "mean_bader_charge_e": -0.06}}}}, "the leads' deeper relaxed planes": {"lower Cu": {"Cu": {"atoms": 20, "mean_bader_charge_e": 0.0}}, "upper Cu": {"Cu": {"atoms": 20, "mean_bader_charge_e": 0.0}}}, "net_bader_charge_e_per_nm2": {"lower Cu": -1.0, "Mo2N": 2.0, "upper Cu": -1.0}}, "structure": {"about": "The relaxed slab. Its first 20 atoms and its next 20 are perfect crystal, which the lower and the upper lead continue.", "cell_A": [[4.3378, 0.0, 0.0], [0.0, 12.6828, 0.0], [0.0, 0.0, 41.0]], "atoms_A": [["Cu", 2.83, 5.073, 8.569], ["Cu", 0.661, 6.341, 8.569], ["Cu", 2.83, 7.61, 8.569], ["Cu", 0.661, 8.878, 8.569], ["Cu", 2.83, 10.146, 8.569], ["Cu", 0.661, 11.415, 8.569], ["Cu", 2.83, 0.0, 8.569], ["Cu", 0.661, 1.268, 8.569], ["Cu", 2.83, 2.537, 8.569], ["Cu", 0.661, 3.805, 8.569], ["Cu", 3.537, 6.341, 6.5], ["Cu", 1.368, 7.61, 6.5], ["Cu", 3.537, 8.878, 6.5], ["Cu", 1.368, 10.146, 6.5], ["Cu", 3.537, 11.415, 6.5], ["Cu", 1.368, 0.0, 6.5], ["Cu", 3.537, 1.268, 6.5], ["Cu", 1.368, 2.537, 6.5], ["Cu", 3.537, 3.805, 6.5], ["Cu", 1.368, 5.073, 6.5], ["Cu", 0.632, 8.698, 31.622], ["Cu", 2.801, 7.43, 31.622], ["Cu", 0.632, 6.162, 31.622], ["Cu", 2.801, 4.893, 31.622], ["Cu", 0.632, 3.625, 31.622], ["Cu", 2.801, 2.357, 31.622], ["Cu", 0.632, 1.088, 31.622], ["Cu", 2.801, 12.503, 31.622], ["Cu", 0.632, 11.235, 31.622], ["Cu", 2.801, 9.966, 31.622], ["Cu", 1.34, 9.966, 33.691], ["Cu", 3.508, 8.698, 33.691], ["Cu", 1.34, 7.43, 33.691], ["Cu", 3.508, 6.162, 33.691], ["Cu", 1.34, 4.893, 33.691], ["Cu", 3.508, 3.625, 33.691], ["Cu", 1.34, 2.357, 33.691], ["Cu", 3.508, 1.088, 33.691], ["Cu", 1.34, 12.503, 33.691], ["Cu", 3.508, 11.235, 33.691], ["Cu", 0.652, 1.275, 14.688], ["Cu", 2.844, 2.527, 14.646], ["Cu", 0.669, 3.801, 14.753], ["Cu", 2.899, 5.051, 14.962], ["Cu", 0.691, 6.35, 14.861], ["Cu", 2.848, 7.651, 14.718], ["Cu", 0.638, 8.879, 14.63], ["Cu", 2.859, 10.105, 14.776], ["Cu", 0.699, 11.413, 14.9], ["Cu", 2.883, 0.043, 14.89], ["Cu", 1.375, 2.544, 12.649], ["Cu", 3.569, 3.819, 12.682], ["Cu", 1.427, 5.085, 12.767], ["Cu", 3.584, 6.337, 12.751], ["Cu", 1.39, 7.599, 12.671], ["Cu", 3.546, 8.884, 12.616], ["Cu", 1.403, 10.165, 12.694], ["Cu", 3.59, 11.421, 12.771], ["Cu", 1.419, -0.011, 12.741], ["Cu", 3.557, 1.261, 12.642], ["Cu", 2.113, 3.814, 10.63], ["Cu", 4.295, 5.078, 10.654], ["Cu", 2.125, 6.334, 10.646], ["Cu", 4.281, 7.6, 10.616], ["Cu", 2.099, 8.879, 10.609], ["Cu", 4.286, 10.158, 10.625], ["Cu", 2.128, 11.419, 10.649], ["Cu", 4.293, -0.009, 10.643], ["Cu", 2.104, 1.263, 10.619], ["Cu", 4.275, 2.541, 10.603], ["Mo", 1.364, 0.582, 17.126], ["Mo", 1.338, 4.817, 17.153], ["Mo", 1.408, 9.041, 17.094], ["N", 1.266, 2.702, 17.08], ["N", 1.215, 6.923, 17.051], ["N", 1.191, 11.155, 17.029], ["Mo", 3.453, 2.718, 17.172], ["Mo", 3.413, 6.895, 17.174], ["Mo", 3.394, 11.17, 17.166], ["Mo", 3.461, 0.591, 18.87], ["Mo", 3.453, 4.81, 18.893], ["Mo", 3.465, 9.039, 18.858], ["N", 1.261, 0.587, 19.211], ["N", 1.263, 4.812, 19.231], ["N", 1.249, 9.04, 19.192], ["Mo", 1.257, 2.699, 19.123], ["Mo", 1.242, 6.926, 19.111], ["Mo", 1.23, 11.155, 19.095], ["Mo", 3.401, 2.698, 21.096], ["Mo", 3.408, 6.929, 21.083], ["Mo", 3.426, 11.154, 21.066], ["N", 3.416, 4.813, 21.003], ["N", 3.431, 9.042, 20.963], ["N", 3.43, 0.584, 20.976], ["Mo", 1.295, 4.812, 21.335], ["Mo", 1.284, 9.046, 21.3], ["Mo", 1.288, 0.581, 21.316], ["Mo", 1.227, 2.679, 23.025], ["Mo", 1.237, 6.956, 23.017], ["Mo", 1.285, 11.144, 23.018], ["N", 3.364, 2.697, 23.162], ["N", 3.375, 6.932, 23.145], ["N", 3.438, 11.153, 23.108], ["Mo", 3.576, 4.814, 23.1], ["Mo", 3.507, 9.037, 23.042], ["Mo", 3.522, 0.59, 23.06], ["Cu", 2.802, 4.9, 25.564], ["Cu", 0.683, 3.675, 25.431], ["Cu", 2.866, 2.367, 25.297], ["Cu", 0.717, 1.055, 25.283], ["Cu", 2.822, 12.502, 25.489], ["Cu", 0.671, 11.245, 25.548], ["Cu", 2.832, 9.976, 25.457], ["Cu", 0.727, 8.735, 25.239], ["Cu", 2.861, 7.428, 25.317], ["Cu", 0.678, 6.127, 25.459], ["Cu", 3.552, 6.181, 27.515], ["Cu", 1.365, 4.897, 27.575], ["Cu", 3.557, 3.614, 27.504], ["Cu", 1.408, 2.357, 27.423], ["Cu", 3.578, 1.107, 27.445], ["Cu", 1.379, 12.518, 27.541], ["Cu", 3.532, 11.237, 27.542], ["Cu", 1.384, 9.959, 27.519], ["Cu", 3.583, 8.692, 27.432], ["Cu", 1.406, 7.442, 27.433], ["Cu", 4.274, 7.438, 29.546], ["Cu", 2.093, 6.174, 29.573], ["Cu", 4.247, 4.894, 29.582], ["Cu", 2.095, 3.615, 29.567], ["Cu", 4.276, 2.353, 29.544], ["Cu", 2.103, 1.098, 29.546], ["Cu", 4.255, 12.51, 29.57], ["Cu", 2.085, 11.234, 29.588], ["Cu", 4.258, 9.96, 29.563], ["Cu", 2.104, 8.692, 29.54]]}, "run_times": ["r²SCAN relaxation of a bulk crystal, in our DFT code, 2 runs (1 to 6 atoms): 4 to 15 s each on 8 vCPUs (AMD EPYC).", "r²SCAN relaxation of the bulk crystals on their common plane lattice, in our DFT code (6 atoms): 100 s on 16 vCPUs (Intel Xeon).", "search for the stack's forms with the learned potentials PET-MAD-XS and PET-MAD, 2 runs (136 atoms): 963 to 1,400 s each on 16 vCPUs (AMD EPYC).", "r²SCAN relaxation of the stack, in our DFT code, 7 runs (135 to 138 atoms): 39 to 68 s each on one H200.", "r²SCAN single point of a strained bulk crystal, in our DFT code (1 atoms): 44 s on 16 vCPUs (AMD EPYC).", "r²SCAN single point, in our DFT code, 3 runs (50 to 136 atoms): 25 to 81 s each on one H200.", "r²SCAN relaxation of one of the parted halves, in our DFT code, 2 runs (50 to 86 atoms): 16 to 20 s each on one H200.", "PBEsol relaxation of a bulk crystal, in our DFT code (1 atoms): 6 s on 8 vCPUs (AMD EPYC).", "PBEsol single point, in our DFT code, 3 runs (50 to 136 atoms): 17 to 47 s each on one H200.", "RPBE relaxation of a bulk crystal, in our DFT code (1 atoms): 6 s on 8 vCPUs (AMD EPYC).", "RPBE single point, in our DFT code, 3 runs (50 to 136 atoms): 18 to 51 s each on one H200.", "r²SCAN transmission in our DFT code (236 atoms): 105 s on one H200.", "PBEsol transmission in our DFT code (236 atoms): 99 s on one H200.", "LAK transmission in our DFT code (236 atoms): 114 s on one H200."]}